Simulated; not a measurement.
{"series": "Ions by the loss of O from AlOFₙ, in the gas", "what_changes": "the number of F ligands, n", "about": "These values are gathered from the members' own records, and the series may have further members that aren't given here. A pair of members is compared in the methods that have both. The methods disagree on it if two put it in opposite orders, each by more than any stated margin, and it's otherwise too close to tell if one is within that margin. Signs are counted likewise. A percentage is null where the mean size is within the margin. Agreement between methods doesn't show that they're right.", "quantities": [{"quantity": "the threshold at 0 K of dissociative attachment, with the electron on what is lost, in eV", "methods_and_checks": ["A threshold is the least energy that an electron has to bring for the parts at rest, with no barrier or resonance calculated, and a negative one means that the step gives out energy. Single points in PySCF, in a triple-zeta basis with diffuse functions (quadruple zeta for CCSD(T)), on ωB97X-D3(BJ) structures, with a shared spin–orbit shift and, unless the value is vertical, zero-point energy. A member may never have been made. Each ion has the lowest form that any start reached. Other isomers weren't searched for, and may lie lower. Thresholds of attachment aren't checked against measurements."], "members": [{"member": "e⁻ + AlOF → AlF + O⁻", "ωB97M-V": 2.5, "PBE0-D3(BJ)": 2.59, "r²SCAN-D4": 2.85, "B2GP-PLYP-D3(BJ)": 2.82, "CCSD(T)": 2.75}, {"member": "e⁻ + AlOF2 → AlF2 + O⁻", "ωB97M-V": 3.17, "PBE0-D3(BJ)": 3.04, "r²SCAN-D4": 3.07, "B2GP-PLYP-D3(BJ)": 3.12, "CCSD(T)": 3.16}], "agreement": {"margin": 0.05, "all methods": {"on_each_member's_sign": {"agree": 2, "disagree": 0}, "on_each_pair's_order": {"agree": 1, "disagree": 0}}, "PBE0-D3(BJ) against ωB97M-V": {"on_each_member's_sign": {"agree": 2, "disagree": 0}, "on_each_pair's_order": {"agree": 1, "disagree": 0}, "mean_difference": -0.02, "mean_absolute_difference_as_percent_of_the_mean_size": 3.9, "mean_absolute_difference_in_changes_between_members_as_percent_of_their_mean_size": 32.8}, "r²SCAN-D4 against ωB97M-V": {"on_each_member's_sign": {"agree": 2, "disagree": 0}, "on_each_pair's_order": {"agree": 1, "disagree": 0}, "mean_difference": 0.125, "mean_absolute_difference_as_percent_of_the_mean_size": 7.9, "mean_absolute_difference_in_changes_between_members_as_percent_of_their_mean_size": 67.2}, "B2GP-PLYP-D3(BJ) against ωB97M-V": {"on_each_member's_sign": {"agree": 2, "disagree": 0}, "on_each_pair's_order": {"agree": 1, "disagree": 0}, "mean_difference": 0.135, "mean_absolute_difference_as_percent_of_the_mean_size": 6.5, "mean_absolute_difference_in_changes_between_members_as_percent_of_their_mean_size": 55.2}, "CCSD(T) against ωB97M-V": {"on_each_member's_sign": {"agree": 2, "disagree": 0}, "on_each_pair's_order": {"agree": 1, "disagree": 0}, "mean_difference": 0.12, "mean_absolute_difference_as_percent_of_the_mean_size": 4.6, "mean_absolute_difference_in_changes_between_members_as_percent_of_their_mean_size": 38.8}}}, {"quantity": "the threshold at 0 K of dissociative ionisation, in eV", "methods_and_checks": ["A threshold is the least energy that an electron has to bring for the parts at rest, with no barrier or resonance calculated, and a negative one means that the step gives out energy. Single points in PySCF, in a triple-zeta basis with diffuse functions (quadruple zeta for CCSD(T)), on ωB97X-D3(BJ) structures, with a shared spin–orbit shift and, unless the value is vertical, zero-point energy. A member may never have been made. Each ion has the lowest form that any start reached. Other isomers weren't searched for, and may lie lower. The check that follows covers only the members that are marked as within it. On 16 measured thresholds of dissociative ionisation (of halomethanes, three hydrides and three carbonyls), ωB97M-V is off by a mean of 0.25 eV (2.1%), which passes the limit of 3% that was set beforehand, as do its trends."], "members": [{"member": "e⁻ + AlOF → AlF⁺ + O + 2 e⁻", "ωB97M-V": 13.73, "PBE0-D3(BJ)": 13.54, "r²SCAN-D4": 13.75, "B2GP-PLYP-D3(BJ)": 13.76, "CCSD(T)": 13.81}, {"member": "e⁻ + AlOF2 → AlF2⁺ + O + 2 e⁻", "ωB97M-V": 13.21, "PBE0-D3(BJ)": 13.2, "r²SCAN-D4": 13.36, "B2GP-PLYP-D3(BJ)": 13.16, "CCSD(T)": 13.18}], "agreement": {"margin": 0.05, "all methods": {"on_each_member's_sign": {"agree": 2, "disagree": 0}, "on_each_pair's_order": {"agree": 1, "disagree": 0}}, "PBE0-D3(BJ) against ωB97M-V": {"on_each_member's_sign": {"agree": 2, "disagree": 0}, "on_each_pair's_order": {"agree": 1, "disagree": 0}, "mean_difference": -0.1, "mean_absolute_difference_as_percent_of_the_mean_size": 0.7, "mean_absolute_difference_in_changes_between_members_as_percent_of_their_mean_size": 34.6}, "r²SCAN-D4 against ωB97M-V": {"on_each_member's_sign": {"agree": 2, "disagree": 0}, "on_each_pair's_order": {"agree": 1, "disagree": 0}, "mean_difference": 0.085, "mean_absolute_difference_as_percent_of_the_mean_size": 0.6, "mean_absolute_difference_in_changes_between_members_as_percent_of_their_mean_size": 25.0}, "B2GP-PLYP-D3(BJ) against ωB97M-V": {"on_each_member's_sign": {"agree": 2, "disagree": 0}, "on_each_pair's_order": {"agree": 1, "disagree": 0}, "mean_difference": -0.01, "mean_absolute_difference_as_percent_of_the_mean_size": 0.3, "mean_absolute_difference_in_changes_between_members_as_percent_of_their_mean_size": 15.4}, "CCSD(T) against ωB97M-V": {"on_each_member's_sign": {"agree": 2, "disagree": 0}, "on_each_pair's_order": {"agree": 1, "disagree": 0}, "mean_difference": 0.025, "mean_absolute_difference_as_percent_of_the_mean_size": 0.4, "mean_absolute_difference_in_changes_between_members_as_percent_of_their_mean_size": 21.2}}}]}